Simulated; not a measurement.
{"material": "Pbcn W₂C(101) on Imma BaAg₂(011)", "family": "joints between two conductors", "design": {"substrate": "BaAg2", "film": "W2C", "fit": 1}, "method": "One abrupt interface between two stoichiometric slabs in vacuum, at 0 K, with the film strained to the substrate. Each crystal was relaxed beforehand in r²SCAN+rVV10 in VASP. The learned potential PET-MAD ranked its faces and endings, and with D3 chose the arrangement, and but for a ferromagnet set the film's thinning and inner displacements and each slab's far face, which DFT holds as they are. r²SCAN+rVV10 in our DFT code (PAW, 480 eV, dipole correction) relaxed up to 6 Å on each side of the interface, and the same atoms of each slab alone, for up to three pairs of endings. The values are those of the pair with the highest work of separation less what its two cuts cost in the potential.", "check_against_measurements": {"summary": "The works were compared with published values for 30 pairs. The 6 pairs of solid elements, whose values rest on estimated surface energies, were 0.27 J/m² off (root mean square), but the 24 of a metal on a carbide, nitride or boride, mostly measured as liquid drops and then raised by 28% (the median by which the solid metals' calculated surface energies exceed their liquids' measured surface tensions), were 1.3 J/m² too high on average, and their differences hardly beat predicting none (1.15 against 1.26 J/m²). The work functions of 41 faces, nearly all of elements, were 0.31 eV off, and 0.11 eV too low on average. Works between other compounds, and the distance, are unchecked. About a fifth of the library was added after this comparison: most of its magnets, ordered alloys and semimetals, every crystal of over 24 atoms, and those with Pr, Nd or a noble gas.", "properties": {"work of separation": {"bar": "missed, with an error in a change of 1.18 J/m², against a bar of 0.45 and 1.44 for predicting no change", "least_change_taken_as_resolved": "1.45 J/m²"}, "contact potential": {"bar": "missed, with an error in a change of 0.41 eV, against a bar of 0.30 and 0.82 for predicting no change", "least_change_taken_as_resolved": "0.45 eV"}}}, "warnings": ["Nothing tests whether the two crystals would react, or whether this interface could be grown. Other faces, endings or oxygen contents can give very different values."], "caution": "Some of these results are doubtful; see the notes after them.", "substrate": {"formula": "BaAg2", "space_group": "Imma", "lattice_lengths_A": [4.95, 7.989, 8.359], "face": "(011)", "cells_in_the_ending": 1, "outer_planes_before_relaxing": "BaAg, Ag at 1.1 Å, Ag at 2.3 Å", "bare_work_function_eV": 2.33}, "film": {"formula": "W2C", "space_group": "Pbcn", "lattice_lengths_A": [4.705, 6.063, 5.194], "face": "(101)", "cells_in_the_ending": 1, "outer_planes_before_relaxing": "W, W₂ at 1.2 Å, WC₂ at 1.5 Å, W at 1.7 Å", "bare_work_function_eV": 4.3}, "fit": "2 cells of W₂C(101) on 3 of BaAg₂(011), with [010] along [11-1], in 85.8 Å² and 120 atoms; the film is strained by +4.1% and −3.0% in the plane and −0.4% along its normal", "values": {"work_of_separation_J_per_m2": 2.2, "shortest_distance_across_A": 2.41, "contact_potential_eV": 1.98}, "standard_errors": {"work_of_separation_J_per_m2": 0.11, "contact_potential_eV": 0.09, "shortest_distance_across_A": 0.04}, "definitions": {"work_of_separation_J_per_m2": "The energy to part the interface into two relaxed slabs, with the film still strained.", "shortest_distance_across_A": "The shortest distance between an atom of the substrate and one of the film.", "contact_potential_eV": "The film's work function less the substrate's, on the bare faces that join.", "standard_errors": "Rough allowances for tied endings, a field in a slab or charge in r²SCAN's bands. They aren't statistical, and leave out the method's own error."}, "search": ["the learned potential PET-MAD, with D3's dispersion, relaxed 48 placings of 3 pairs of endings, and has a work of separation of 2.19 J/m² for this one", "BaAg₂ ends, before relaxing and in one cell of its face, in BaAg, Ag at 1.1 Å, Ag at 2.3 Å", "W₂C ends, before relaxing and in one cell of its face, in W, W₂ at 1.2 Å, WC₂ at 1.5 Å, W at 1.7 Å"], "other_endings": ["in the same DFT with W₂C ending in W₂, WC₂ at 0.4 Å, W at 0.6 Å, W₂ at 1.8 Å, which ranks 0.10 J/m² behind: contact potential +2.16 eV and work of separation 1.99 J/m²", "in the same DFT with W₂C ending in WC₂, W₂ at 0.5 Å, W₂ at 1.7 Å, WC₂ at 2.1 Å, which ranks 0.20 J/m² behind: contact potential +2.27 eV and work of separation 2.00 J/m²", "another pair of endings ties with the first, in this ranking or in the potential's alone, so its values could have come first"], "bonding": "shortest distance across 2.41 Å (C–Ag, the film's atom first); contacts within 1.17 times their covalent radii and 0.7 Å of both atoms' shortest: C–Ag 1.2 per nm² at 2.41 Å, W–Ag 17.5 per nm² at 2.70–3.14 Å, C–Ba 2.3 per nm² at 2.92–3.01 Å, W–Ba 4.7 per nm² at 2.96–3.66 Å", "structure": {"cell_A": [[2.475, 5.781, 0.0], [-12.374, 5.781, 0.0], [0.0, 0.0, 35.84]], "symbols": "Ba Ag Ag Ag Ag Ba Ba Ag Ag Ag Ag Ba Ba Ag Ag Ag Ag Ba Ba Ag Ag Ag Ag Ba Ba Ag Ag Ag Ag Ba Ba Ag Ag Ag Ag Ba W C C W W W W C C W W W W C C W W W W C C W W W W C C W W W W C C W W W W C C W W W W C C W W W W C C W W W W C C W W W W C C W W W W C C W W W W C C W W W W C C W W W", "substrate_atoms": 36, "positions_from_the_learned_potential_A": [[-7.42, 7.97, 6.6], [-9.9, 5.67, 7.03], [-7.42, 4.56, 7.65], [-4.95, 7.82, 8.96], [-7.42, 6.76, 9.94], [-7.43, 10.2, 10.06], [-4.96, 7.59, 12.9], [-7.39, 5.18, 12.31], [-7.46, 10.26, 13.54], [-7.05, 8.28, 16.92], [-4.49, 6.91, 17.01], [-7.51, 4.93, 15.7], [0.0, 2.18, 6.6], [0.0, 5.67, 7.03], [-9.89, 10.34, 7.65], [-9.9, 7.82, 8.96], [0.0, 0.98, 9.94], [-0.0, 4.42, 10.06], [-9.76, 7.71, 12.42], [-9.92, 11.24, 12.52], [0.05, 4.08, 13.2], [-0.07, 1.72, 14.71], [-10.02, 6.53, 15.59], [-10.25, 10.0, 15.98], [-2.47, 7.97, 6.6], [-4.95, 5.67, 7.03], [-2.47, 4.56, 7.65], [-2.47, 2.04, 8.96], [-2.47, 6.76, 9.94], [-4.95, 4.42, 10.06], [-2.64, 1.78, 12.57], [-2.53, 5.18, 12.3], [-4.94, 4.2, 13.51], [-4.76, 2.32, 15.53], [-2.3, 1.22, 16.28], [-2.06, 4.57, 15.59], [-3.27, 8.45, 29.02], [-6.5, 4.55, 29.24], [-1.52, 7.46, 29.08], [-5.89, 9.62, 28.65], [-6.98, 6.39, 28.55], [-3.32, 3.27, 27.66], [-2.21, 6.11, 27.56], [-4.05, 5.25, 27.43], [-0.34, 5.25, 27.34], [-4.64, 7.28, 27.11], [-5.9, 4.41, 27.09], [-1.09, 3.89, 25.89], [0.13, 6.77, 25.87], [-2.99, 3.02, 25.62], [-4.22, 8.77, 25.61], [-2.38, 7.87, 25.32], [-3.65, 5.02, 25.28], [-6.19, 4.49, 24.17], [-4.98, 7.4, 24.15], [-6.87, 6.5, 23.86], [-3.12, 6.54, 23.86], [-1.28, 5.65, 23.57], [-2.57, 2.78, 23.57], [-3.85, 5.14, 22.44], [-2.67, 8.03, 22.4], [-5.76, 4.3, 22.17], [-0.81, 7.15, 22.14], [-5.16, 9.16, 21.84], [-6.42, 6.32, 21.79], [-2.76, 2.87, 20.71], [-1.53, 5.83, 20.66], [-3.4, 4.92, 20.43], [-5.91, 7.78, 20.31], [-4.01, 7.0, 20.1], [-5.32, 4.07, 20.17], [-6.63, 6.2, 18.96], [-5.37, 9.41, 19.05], [-2.36, 2.7, 18.51], [-3.6, 8.42, 18.63], [-1.76, 7.53, 18.42], [-3.05, 4.67, 18.48], [-5.36, 4.26, 17.53], [-9.45, 11.34, 29.02], [-0.31, 1.66, 29.24], [-7.7, 10.35, 29.08], [0.3, 6.73, 28.65], [-0.79, 3.5, 28.55], [-9.51, 6.16, 27.66], [-8.4, 9.0, 27.56], [-10.24, 8.14, 27.43], [-6.53, 8.14, 27.34], [1.55, 4.38, 27.11], [0.29, 1.52, 27.09], [-7.27, 6.78, 25.89], [-6.06, 9.66, 25.87], [-9.18, 5.91, 25.62], [1.97, 5.88, 25.61], [-8.57, 10.76, 25.32], [-9.84, 7.91, 25.28], [-0.0, 1.6, 24.17], [1.2, 4.51, 24.15], [-0.68, 3.61, 23.86], [-9.31, 9.43, 23.86], [-7.47, 8.54, 23.57], [-8.76, 5.67, 23.57], [-10.03, 8.03, 22.41], [-8.86, 10.91, 22.4], [0.43, 1.41, 22.16], [-7.01, 10.04, 22.12], [1.04, 6.27, 21.85], [-0.23, 3.43, 21.8], [-8.95, 5.76, 20.68], [-7.74, 8.71, 20.62], [-9.6, 7.8, 20.36], [0.28, 4.89, 20.33], [-10.21, 9.88, 20.05], [-11.51, 6.92, 20.14], [-0.47, 3.36, 18.96], [0.77, 6.52, 19.05], [-8.52, 5.55, 18.47], [-9.84, 11.32, 18.54], [-7.95, 10.48, 18.53], [-9.32, 7.45, 18.35], [0.56, 1.48, 17.51]], "relaxed_positions_A": [[-7.42, 7.97, 6.6], [-9.9, 5.67, 7.03], [-7.42, 4.56, 7.65], [-4.95, 7.82, 8.96], [-7.42, 6.76, 9.94], [-7.43, 10.2, 10.06], [-4.98, 7.59, 13.0], [-7.41, 5.19, 12.31], [-7.5, 10.31, 13.57], [-7.06, 8.29, 16.93], [-4.53, 6.91, 17.02], [-7.53, 4.98, 15.68], [0.0, 2.18, 6.6], [0.0, 5.67, 7.03], [-9.89, 10.34, 7.65], [-9.9, 7.82, 8.96], [0.0, 0.98, 9.94], [-0.0, 4.42, 10.06], [-9.75, 7.75, 12.43], [-9.91, 11.27, 12.52], [0.06, 4.12, 13.18], [-0.04, 1.77, 14.7], [-9.98, 6.66, 15.58], [-10.28, 10.07, 15.96], [-2.47, 7.97, 6.6], [-4.95, 5.67, 7.03], [-2.47, 4.56, 7.65], [-2.47, 2.04, 8.96], [-2.47, 6.76, 9.94], [-4.95, 4.42, 10.06], [-2.64, 1.82, 12.59], [-2.54, 5.22, 12.29], [-4.95, 4.23, 13.5], [-4.79, 2.36, 15.56], [-2.26, 1.37, 16.28], [-2.03, 4.69, 15.56], [-3.27, 8.44, 29.05], [-6.5, 4.55, 29.28], [-1.52, 7.46, 29.11], [-5.89, 9.61, 28.68], [-6.98, 6.39, 28.58], [-3.33, 3.26, 27.69], [-2.22, 6.1, 27.59], [-4.06, 5.25, 27.47], [-0.34, 5.24, 27.38], [-4.64, 7.27, 27.15], [-5.9, 4.4, 27.12], [-1.09, 3.88, 25.93], [0.13, 6.76, 25.91], [-2.99, 3.02, 25.66], [-4.22, 8.76, 25.64], [-2.38, 7.87, 25.35], [-3.65, 5.02, 25.31], [-6.19, 4.48, 24.21], [-4.99, 7.4, 24.18], [-6.87, 6.5, 23.89], [-3.12, 6.53, 23.9], [-1.28, 5.64, 23.61], [-2.58, 2.77, 23.6], [-3.86, 5.12, 22.47], [-2.68, 8.02, 22.43], [-5.78, 4.29, 22.2], [-0.82, 7.14, 22.16], [-5.17, 9.14, 21.86], [-6.41, 6.32, 21.83], [-2.76, 2.86, 20.75], [-1.54, 5.84, 20.68], [-3.41, 4.92, 20.47], [-5.93, 7.78, 20.34], [-3.99, 7.04, 20.16], [-5.33, 4.06, 20.19], [-6.64, 6.22, 19.0], [-5.38, 9.4, 19.07], [-2.4, 2.7, 18.5], [-3.58, 8.44, 18.64], [-1.78, 7.47, 18.44], [-3.07, 4.66, 18.52], [-5.33, 4.25, 17.53], [-9.46, 11.33, 29.05], [-0.32, 1.65, 29.28], [-7.71, 10.35, 29.11], [0.29, 6.72, 28.68], [-0.79, 3.5, 28.58], [-9.51, 6.15, 27.69], [-8.4, 8.99, 27.59], [-10.24, 8.14, 27.47], [-6.53, 8.13, 27.38], [1.54, 4.38, 27.15], [0.28, 1.51, 27.12], [-7.28, 6.78, 25.93], [-6.06, 9.65, 25.91], [-9.18, 5.91, 25.66], [1.97, 5.87, 25.64], [-8.57, 10.76, 25.35], [-9.84, 7.91, 25.31], [-0.0, 1.59, 24.21], [1.2, 4.5, 24.18], [-0.68, 3.61, 23.89], [-9.31, 9.42, 23.9], [-7.47, 8.53, 23.61], [-8.76, 5.66, 23.6], [-10.04, 8.03, 22.43], [-8.87, 10.9, 22.42], [0.42, 1.4, 22.19], [-7.01, 10.03, 22.14], [1.02, 6.23, 21.88], [-0.21, 3.45, 21.84], [-8.96, 5.76, 20.7], [-7.74, 8.73, 20.64], [-9.61, 7.81, 20.39], [0.26, 4.89, 20.34], [-10.22, 9.89, 20.08], [-11.53, 6.95, 20.17], [-0.5, 3.34, 18.99], [0.76, 6.53, 19.08], [-8.52, 5.55, 18.47], [-9.83, 11.34, 18.55], [-7.94, 10.5, 18.56], [-9.3, 7.45, 18.39], [0.62, 1.49, 17.52]], "largest_force_eV_per_A": 0.07}, "notes_on_the_results": {"known_limit": "The crystals have begun to react or mix, which the values include, where atoms have lost at least half of their shortest bonds to their own crystal and are bonded to the other: 1 Ag of BaAg₂ (from Ag to W). Where a line on other endings gives only their values, their warnings weren't printed. Such an ending may have a field, charge in its bands, next to no gap or rearranged atoms, as about half of those in a test of junctions did.", "warnings": ["The interface has rearranged, moving an atom of Ag in BaAg₂ by 2.4 Å. The work includes that, and another search could end elsewhere."]}, "run_times": ["structure search with the learned potential PET-MAD and D3 (120 atoms): 220 s on 16 vCPUs (AMD EPYC).", "r²SCAN+rVV10 relaxation of a slab in our DFT code, 6 runs (84 to 120 atoms): 100 to 594 s each on 16 vCPUs (AMD EPYC, Intel Xeon).", "r²SCAN+rVV10 single point of a slab in our DFT code, 3 runs (120 atoms): 148 to 271 s each on 60 vCPUs (AMD EPYC).", "r²SCAN+rVV10 relaxation of a slab in our DFT code (36 atoms): 51 s on 16 vCPUs (AMD EPYC).", "r²SCAN+rVV10 single point of a slab in our DFT code (36 atoms): 403 s on 16 vCPUs (Intel Xeon).", "r²SCAN+rVV10 single point of a slab in our DFT code, 3 runs (84 atoms): 99 to 220 s each on 16 vCPUs (AMD EPYC, Intel Xeon)."]}